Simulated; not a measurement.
{"formula": "BaSn5", "space_group": "P6/mmm", "property": "sound speeds, the Debye temperature, and rough estimates of the thermal conductivity", "method": {"name": "Christoffel's equation for sound, starting from the crystal as relaxed in LDA", "program": "dft", "run_in": "LDA", "by_quantity": ["Debye temperature, longitudinal speed of sound, transverse speed of sound: LDA, from the elastic constants"], "in_general": "The elastic constants, from strained cells in the ground state's own method, give the speeds and the Debye temperature. Cahill's model gives the conductivity of a glass, and Slack's formula a rough one for the crystal, with no scattering calculated and the anharmonicity guessed from Poisson's ratio. In our test on 51 measured crystals, with r²SCAN's elastic constants, Slack's was typically off by a factor of 2.6, either way. The ground state's own program gives the stresses. Our own scripts fit the elastic constants to them, and apply the published formulas."}, "values": {"longitudinal_sound_speed_of_a_polycrystal_in_km/s": 3.16, "shear_sound_speed_of_a_polycrystal_in_km/s": 1.64, "Debye_mean_of_the_sound_speeds_in_km/s": 1.81, "highest_sound_speed_in_any_direction_in_km/s": 3.35, "lowest_sound_speed_in_any_direction_in_km/s": 1.29, "acoustic_impedance_of_a_polycrystal_in_MRayl": 22.8, "Debye_temperature_from_the_elastic_constants_in_K": 178, "least_lattice_thermal_conductivity_at_300_K_by_Cahill's_model_in_W/(m_K)": 0.38, "lattice_thermal_conductivity_at_300_K_by_Slack's_formula_in_W/(m_K)": null}, "structure": {"cell": {"a": 5.281, "c": 6.974}, "sites": [["Ba", "1a", 0, 0, 0], ["Sn", "1b", 0, 0, 0.5], ["Sn", "4h", "1/3", "2/3", 0.2886]], "relaxed_in": "LDA", "starting_structure": "a calculated one from the Materials Project"}, "notes_on_the_results": {"notes": ["Sound, from the elastic constants by the DFT code's LDA: in a polycrystal 3.16 km/s lengthwise and 1.64 in shear, from a bulk modulus of 46.3 GPa, a shear modulus of 19.4 GPa and a density of 7.21 g/cm³. Its acoustic impedance is 22.8 MRayl.", "The three waves' speeds in km/s are 3.35, 1.83 and 1.29 along a; 3.11, 1.83 and 1.83 along c. Over all directions they range from 1.29 to 3.35.", "Debye temperature: 178 K, from a mean speed of 1.81 km/s, which is over the single crystal's directions and weights the slowest waves most.", "Cahill's model gives 0.38 W/(m K) at 300 K for the conductivity that its lattice would have as a glass, which is roughly the least that it could have.", "In LDA it is a metal, whose electrons carry and scatter heat, so Slack's estimate is left out."]}, "run_times": {"this_calculation": ["LDA relaxation in a fixed cell for the elastic constants, 4 runs (6 atoms, 1,690 k-points): from 24 s (3 steps) to 99 s (6 steps) on 16 vCPUs, summing to 2.9 min."]}}